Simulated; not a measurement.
{"formula": "Rb2ThBr5Cl", "space_group": "I4mm", "property": "refractive index and optical absorption", "method": {"name": "r²SCAN+rVV10 by independent particles, moved to HSE06's gap, without excitons, local fields, phonons or spin–orbit coupling", "program": "dft", "known_error": "In our tests on 54 crystals with direct gaps over 1.2 eV, it missed the refractive index measured below the gap by 3% on average, while Abbe numbers were about a quarter too high, and absorption near the edge was often only half the measured."}, "notes": ["The onsets rest on HSE06's gap, which is too narrow in such halides, and leave out excitons, which lower a real edge and so take back part of that error. In our tests on five, that gap lay from 1.5 eV under the measured edge of absorption to 0.3 above it.", "The remaining notes are on the crystal's structure and ground state.", "The gap of a halide in r²SCAN+rVV10 is typically 25 to 35% too narrow, by our tests.", "With spin–orbit coupling a gap in r²SCAN+rVV10 is usually too narrow, so it needn't be nearer the real one than the gap without."], "caution": "Some of these results are doubtful; see the notes after them.", "values": {"refractive_index_at_long_wavelengths": 1.78, "electronic_permittivity": 3.17, "refractive_index_at_589_nm": 1.82, "refractive_index_at_589_nm_by_polarisation": {"across c": 1.82, "along c": 1.81}, "birefringence_at_long_wavelengths": 0.013, "birefringence_at_589_nm": 0.015, "abbe_number": 31, "onset_of_direct_absorption_at_1_per_μm_eV": 5.5, "onset_above_band_gap_eV": 0.26, "onset_of_direct_absorption_at_10_per_μm_eV": 5.58, "direct_absorption_at_589_nm_per_μm": 0, "efficiency_of_an_ideal_solar_cell_0.5_μm_thick_by_direct_absorption_percent": 0.0}, "structure": {"cell": {"a": 7.766, "c": 10.719}, "sites": [["Rb", "4b", 0, 0.5, 0], ["Th", "2a", 0, 0, 0.2512], ["Br", "2a", 0, 0, 0.9883], ["Br", "8c", 0.2424, 0.2424, 0.7469], ["Cl", "2a", 0, 0, 0.4989]], "relaxed_in": "r²SCAN+rVV10", "starting_structure": "a calculated one from the Alexandria database"}, "ground_state": {"method": "r²SCAN+rVV10", "program": "dft", "energy_above_hull_meV_per_atom": 40, "magnetic_order": "none"}, "notes_on_the_results": {"notes": ["Every transition is moved up by 0.78 eV, which makes the least direct gap 5.24 eV, as in HSE06. That is also its band gap.", "The transition across r²SCAN+rVV10's least direct gap, at Γ, is forbidden or nearly so: its Kane energy 2|p|²/m is under 0.01 eV. The first transition at that point whose mean Kane energy is 1 eV or more lies 0.33 eV higher.", "The polarisations' onsets lie close together: their spread, from where one reaches 1 per μm to where all do, is 0.01 eV.", "Up to 12 eV, the mean ε₂, smoothed by 0.1 eV, has peaks of 4.2 at 6.6 eV and 4.7 at 9.6 eV.", "Spin–orbit coupling, which is left out, narrows the least direct gap by 0.14 eV, and may move the onsets by as much."]}, "run_times": {"this_property": ["HSE06 single point with band energies (9 atoms, 16 k-points, bands at 3 k-points): 8 s on 16 vCPUs (AMD EPYC).", "r²SCAN+rVV10 single point with independent-particle optics (9 atoms, 75 k-points, 104 bands, k·p interpolation between the k-points): 28 s on 4 vCPUs (AMD EPYC).", "r²SCAN+rVV10 single point with independent-particle optics (9 atoms, 75 k-points, 1 k-point for the optics, 38 empty bands): 16 s on 4 vCPUs (AMD EPYC).", "Together these used 5.1 vCPU-minutes."]}}